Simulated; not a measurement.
{"formula": "Zr13S24", "space_group": "P-1", "property": "band gap", "method": {"name": "HSE06, without phonons or spin–orbit coupling", "program": "dft", "known_error": "In our tests HSE06 closed several narrow gaps, of up to 0.3 eV, and an optical one of 0.75 eV. A zero can also be false where the real crystal has a lower symmetry."}, "notes": ["The calculation keeps the crystal's symmetry, so it could miss a gap that needs orbitals or charges to order, or atoms to pair."], "structure": {"cell": {"a": 9.53, "b": 9.534, "c": 11.012, "alpha": 67.29, "beta": 67.23, "gamma": 83.78}, "sites": [["Zr", "1a", 0, 0, 0], ["Zr", "1c", 0, 0.5, 0], ["Zr", "1d", 0.5, 0, 0], ["Zr", "2i", 0.0055, 0.5044, 0.6602], ["Zr", "2i", 0.249, 0.2577, 0.1667], ["Zr", "2i", 0.2505, 0.2561, 0.4959], ["Zr", "2i", 0.2598, 0.2594, 0.8271], ["Zr", "2i", 0.4916, 0.0012, 0.3346], ["S", "2i", 0.0386, 0.7077, 0.0849], ["S", "2i", 0.0368, 0.7044, 0.4175], ["S", "2i", 0.0362, 0.7026, 0.7546], ["S", "2i", 0.2089, 0.0445, 0.0815], ["S", "2i", 0.2109, 0.0447, 0.7499], ["S", "2i", 0.211, 0.0501, 0.4128], ["S", "2i", 0.2853, 0.4574, 0.2527], ["S", "2i", 0.288, 0.4582, 0.9194], ["S", "2i", 0.2906, 0.4583, 0.5818], ["S", "2i", 0.4586, 0.7967, 0.2481], ["S", "2i", 0.4664, 0.7987, 0.5779], ["S", "2i", 0.4653, 0.7986, 0.913]], "relaxed_in": "r²SCAN", "starting_structure": "a guess, made by putting other elements into another crystal's structure, and relaxing or resizing it with learned potentials"}, "values": {"band_gap_eV": 0.0}, "ground_state": {"method": "r²SCAN", "program": "dft", "energy_above_hull_meV_per_atom": 16, "band_gap_eV": 0.0, "magnetic_order": "none"}, "notes_on_the_results": {"notes": ["The remaining notes are on the crystal's structure and ground state.", "The ground state's Fermi level lies about 0.6 eV above a gap of about 1.1 eV, with 4 electrons between them for every 37 atoms."]}, "run_times": {"this_property": ["HSE06 single point with band energies (37 atoms, 8 k-points, bands at 13 k-points): 9.2 min on 32 vCPUs (AMD EPYC)."]}}